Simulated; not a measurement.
{"series": "W in place of Co at the grain boundaries of CoSi2 (fluorite)", "what_changes": "the boundary", "about": "These values are gathered from the members' own records, and the series may have further members that aren't given here. A pair of members is compared in the methods that have both. The methods disagree on it if two put it in opposite orders, each by more than any stated margin, and it's otherwise too close to tell if one is within that margin. Signs are counted likewise. A percentage is null where the mean size is within the margin. Agreement between methods doesn't show that they're right.", "quantities": [{"quantity": "segregation energy, in eV: the guest's lowest form at the boundary less its lowest in the bulk, so negative where it's bound", "methods_and_checks": ["r²SCAN relaxations, from a learned potential's search, with the other methods as single points on those structures, scaled to their own lattices. They're at 0 K, with one guest in a small periodic cell. A guest is kept to its named sort of site, in the bulk too, though it may prefer another. In our tests on 6 cases in conducting compounds, twice the area moved the lowest segregation energy by 0.03 eV on average (3% of the mean size, and at most 0.05 eV), and the change in the work of separation by 0.02 eV on average (2% of the mean size, and at most 0.03 eV). Harder searches on other potentials found a form over 0.05 eV lower, in the bulk or at the boundary, in 1 of 20 random cases, and on the faces in 1 of 20. The wider cells were of NiAl, RuAl and TiN, the searches were in those, ZrN and TaN, and neither had a silicide or an antisite. Too few measurements could be compared to pass or fail our segregation energies in conducting compounds. Against the only one, a loosely measured free energy in NiAl, r²SCAN bound the guest too strongly, by 438% of the measured size."], "members": [{"member": "Σ3 (112)[1-10] symmetric tilt boundary", "r²SCAN": -1.22, "PBEsol": -1.08, "RPBE": -1.09}, {"member": "Σ11 (113)[1-10] symmetric tilt boundary", "r²SCAN": -1.88, "PBEsol": -1.72, "RPBE": -1.65}, {"member": "Σ5 (310)[001] symmetric tilt boundary", "note": "A form at the boundary that relaxed about 0.4 eV lower isn't counted, since in it the guest and another defect lie apart.", "r²SCAN": -2.17, "PBEsol": -2.13, "RPBE": -1.99}], "agreement": {"margin": 0.05, "all methods": {"on_each_member's_sign": {"agree": 3, "disagree": 0}, "on_each_pair's_order": {"agree": 3, "disagree": 0}}, "PBEsol against r²SCAN": {"on_each_member's_sign": {"agree": 3, "disagree": 0}, "on_each_pair's_order": {"agree": 3, "disagree": 0}, "mean_difference": 0.113, "mean_absolute_difference_as_percent_of_the_mean_size": 6.5, "mean_absolute_difference_in_changes_between_members_as_percent_of_their_mean_size": 12.6}, "RPBE against r²SCAN": {"on_each_member's_sign": {"agree": 3, "disagree": 0}, "on_each_pair's_order": {"agree": 3, "disagree": 0}, "mean_difference": 0.18, "mean_absolute_difference_as_percent_of_the_mean_size": 10.2, "mean_absolute_difference_in_changes_between_members_as_percent_of_their_mean_size": 10.5}}}, {"quantity": "change in the ideal work of separation, in eV for each guest, when the boundary is parted into two free faces, with the guest in its lowest form on or just under either face", "methods_and_checks": ["r²SCAN relaxations, from a learned potential's search, with the other methods as single points on those structures, scaled to their own lattices. They're at 0 K, with one guest in a small periodic cell. A guest is kept to its named sort of site, in the bulk too, though it may prefer another. In our tests on 6 cases in conducting compounds, twice the area moved the lowest segregation energy by 0.03 eV on average (3% of the mean size, and at most 0.05 eV), and the change in the work of separation by 0.02 eV on average (2% of the mean size, and at most 0.03 eV). Harder searches on other potentials found a form over 0.05 eV lower, in the bulk or at the boundary, in 1 of 20 random cases, and on the faces in 1 of 20. The wider cells were of NiAl, RuAl and TiN, the searches were in those, ZrN and TaN, and neither had a silicide or an antisite. Too few measurements could be compared to pass or fail our changes to cohesion in conducting compounds. r²SCAN had the right sign for 0 of 2 guests that mechanical tests find to strengthen NiAl's boundaries, or for 2 of 2 with the guest left where the cut finds it. No other compound was checked."], "members": [{"member": "Σ3 (112)[1-10] symmetric tilt boundary", "note": "Relaxed again without the guest, the host of the lowest form on the faces ends in another form, 0.83 eV below the clean parted cell in r²SCAN. The guest's energies there count from that host, whose final single point has forces of up to 0.46 eV/Å. If it takes that form only once the guest has gone, they're too high by as much. A form on the faces that relaxed about 0.3 eV lower isn't counted, since in it the guest or a host's atom moved to the other element's site. In r²SCAN, on the faces, the final single point has forces of up to 0.36 eV/Å, so the form may lie somewhat lower. In r²SCAN, on the faces, the cell without the guest is magnetic, which may be an artefact. In r²SCAN, on the faces, the final single point has forces of up to 0.28 eV/Å, so the form may lie somewhat lower. So its faces are metastable, and the value of a guest that disturbs them is unsure by up to about 0.9 eV.", "r²SCAN": -0.56, "PBEsol": -0.5, "RPBE": -0.44}, {"member": "Σ11 (113)[1-10] symmetric tilt boundary", "note": "Relaxed again without the guest, the host of the form that the cut leaves ends in another form, 0.08 eV below the clean parted cell in r²SCAN. The guest's energies there count from that host. If it takes that form only once the guest has gone, they're too high by as much. In r²SCAN, on the faces, the cell without the guest is magnetic, which may be an artefact. So its faces are metastable, and the value of a guest that disturbs them is unsure by up to about 0.6 eV.", "r²SCAN": -0.23, "PBEsol": -0.25, "RPBE": -0.17}, {"member": "Σ5 (310)[001] symmetric tilt boundary", "note": "A form at the boundary that relaxed about 0.4 eV lower isn't counted, since in it the guest and another defect lie apart. In r²SCAN and RPBE, on the faces, the cell without the guest is magnetic, which may be an artefact. So its faces are metastable, and the value of a guest that disturbs them is unsure by up to about 0.6 eV. ", "r²SCAN": -0.36, "PBEsol": -0.55, "RPBE": -0.34}], "agreement": {"margin": 0.05, "all methods": {"on_each_member's_sign": {"agree": 3, "disagree": 0}, "on_each_pair's_order": {"agree": 2, "disagree": 0, "too_close_to_tell": 1}}, "PBEsol against r²SCAN": {"on_each_member's_sign": {"agree": 3, "disagree": 0}, "on_each_pair's_order": {"agree": 2, "disagree": 0, "too_close_to_tell": 1}, "mean_difference": -0.05, "mean_absolute_difference_as_percent_of_the_mean_size": 23.5, "mean_absolute_difference_in_changes_between_members_as_percent_of_their_mean_size": 75.8}, "RPBE against r²SCAN": {"on_each_member's_sign": {"agree": 3, "disagree": 0}, "on_each_pair's_order": {"agree": 3, "disagree": 0}, "mean_difference": 0.0667, "mean_absolute_difference_as_percent_of_the_mean_size": 17.4, "mean_absolute_difference_in_changes_between_members_as_percent_of_their_mean_size": 30.3}}}]}